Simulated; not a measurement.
{"formula": "CuC2N3", "space_group": "Cmcm", "property": "pair of antisites", "of": {"defect": "C and N on each other's sites", "charge": 0}, "method": {"name": "r²SCAN+rVV10 supercell, relaxed in a fixed cell", "program": "dft", "known_error": "It wasn't checked against measurement; in our tests larger cells changed it by up to 0.52 eV, and may change it by more where the two atoms aren't neighbours or leave their sites."}, "notes": ["Two nearby atoms of unlike elements, from among C and N, were exchanged in a supercell of 108 atoms that repeats every 10.1 Å, and all atoms were relaxed in the fixed cell.", "Only the neutral defect was calculated, though in a crystal with a gap a charged one may cost less.", "An element's sites are numbered in the order in which the structure lists them.", "The remaining notes are on the crystal's structure and ground state.", "The gap in r²SCAN+rVV10 is typically 20 to 30% too narrow, by our tests."], "structure": {"cell": {"a": 3.37, "b": 5.791, "c": 15.611}, "sites": [["Cu", "4a", 0, 0, 0], ["C", "8f", 0, 0.1842, 0.1767], ["N", "4c", 0, 0.2846, 0.25], ["N", "8f", 0, 0.1197, 0.1059]], "relaxed_in": "r²SCAN+rVV10", "starting_structure": "a calculated one from the Materials Cloud three-dimensional crystals database, as copied in the data set Massive Atomic Diversity"}, "values": {"energy_to_exchange_two_nearby_atoms_eV": 1.8}, "ground_state": {"method": "r²SCAN+rVV10", "program": "dft", "energy_above_hull_meV_per_atom": 346, "magnetic_order": "none"}, "notes_on_the_results": {"notes": ["The cheapest pair is C–N2 (1.17 Å), whose exchange takes 1.80 eV.", "The mean distance to the atoms that were nearest to each site goes from 1.22 to 1.24 Å with N on C's site (1 N and 1 C) and from 1.17 to 1.17 Å with C on N2's site (1 N).", "The crystal's gap in r²SCAN+rVV10 is 2.29 eV, and the swap leaves no level deep in it, and no free electrons or holes.", "A learned potential (PET-OMat) gave DFT its first guesses, and found no other low minimum by pushing the atoms around this pair, leaving aside any in which it goes back. Also relaxed: C–N1 (1.28 Å), 0.24 eV higher. The relaxation kept any symmetry that the pair has, which may be all that stops its atoms from going back."]}, "run_times": {"this_property": ["The learned potential PET-OMat, relaxations of a supercell with an antisite pair (108 atoms, 2 defect positions): 4.0 min on 16 vCPUs (Intel Xeon).", "r²SCAN+rVV10 relaxation in a fixed cell, 4 runs (108 atoms, 4 k-points): from 27 s (6 steps) to 55 s (17 steps) on 16 vCPUs (AMD EPYC), summing to 2.7 min.", "r²SCAN+rVV10 single point, 7 runs (108 atoms): from 24 s (4 k-points, spin-polarised) to 45 s (16 k-points) on 16 vCPUs (AMD EPYC), summing to 3.3 min.", "r²SCAN+rVV10 single point, 2 runs (12 atoms): 4 s (36 k-points) and 5 s (144 k-points) on 4 vCPUs (AMD EPYC 9R45).", "Together these used 2.7 vCPU-hours.", "Its runs, timed or not, include those on the perfect crystal."]}}